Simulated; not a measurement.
{"formula": "TiNi2Pt9", "space_group": "P4/mmm", "property": "relaxed structure and formation energy", "method": {"name": "r²SCAN", "program": "our DFT code", "known_error": "On magnetic metals in our tests, it missed measured formation enthalpies by 0.08 eV per atom and volumes by 2% on average. Its competing phases and elements may have used any of our builds. Put on one zero, their energies agreed within 0.13 meV per atom in nine of ten, but about one magnetic run in fifty ended in another state."}, "notes": ["A learned potential took the relaxation's first steps, and DFT finished it. No distortion of lower symmetry was looked for, except any that an order of spins or orbitals brings, so the crystal may be unstable against one.", "The hull is built from a list of measured and predicted phases of these elements, in the same method. Most of those were relaxed by a learned potential and then loosely by DFT, which in a few left the potential's cell as it was.", "In our tests the cohesive energies of 22 transition metals missed by 0.4 eV per atom on average, and a compound carries its elements' errors in proportion.", "The states at the Fermi level are averaged over about 0.1 eV.", "A label such as Pt1 counts that element's sites, in the structure's order.", "The formation energy is relative to ω-Ti (lower in r²SCAN than its usual form), ferromagnetic fcc Ni and fcc Pt.", "Our list of phases has no other structure of this formula, so none was compared.", "r²SCAN can give a metal moments that are too large, or that the real one lacks, and can choose the wrong order."], "structure": {"cell": {"a": 3.882, "c": 11.612}, "sites": [["Ti", "1a", 0, 0, 0], ["Ni", "2g", 0, 0, 0.339], ["Pt", "1c", 0.5, 0.5, 0], ["Pt", "2e", 0, 0.5, 0.5], ["Pt", "2h", 0.5, 0.5, 0.3336], ["Pt", "4i", 0, 0.5, 0.1669]], "relaxed_in": "r²SCAN", "before_relaxation": {"source": "a calculated one from the Alexandria database", "space_group": "P4/mmm", "cell": {"a": 3.91, "c": 11.708}, "sites": [["Ti", "1a", 0, 0, 0], ["Ni", "2g", 0, 0, 0.34], ["Pt", "1c", 0.5, 0.5, 0], ["Pt", "2e", 0, 0.5, 0.5], ["Pt", "2h", 0.5, 0.5, 0.3333], ["Pt", "4i", 0, 0.5, 0.1669]]}}, "values": {"formation_energy_eV_per_atom": -0.377, "energy_above_hull_meV_per_atom": 22, "cohesive_energy_eV_per_atom": 5.8, "band_gap_eV": 0.0, "states_at_fermi_level_per_eV_per_atom": 0.97, "unenhanced_sommerfeld_coefficient_mJ_per_K2_per_mol_of_atoms": 2.29, "density_g_per_cm3": 18.23, "volume_Å3_per_atom": 14.58, "magnetic_order": "antiferromagnetic", "kind_of_order_is_decided_in_this_method": true, "net_moment_μB_per_formula_unit": 0.0, "formation_energy_with_spin_orbit_eV_per_atom": -0.362, "band_gap_with_spin_orbit_eV": 0.0, "states_at_fermi_level_with_spin_orbit_per_eV_per_atom": 0.96, "dimensions_of_bonding": 3, "is_polar": false, "nearest_neighbours_Å": {"Ni–Pt": 2.7, "Pt–Pt": 2.74, "Ti–Pt": 2.74}, "neighbours": {"Ti": "12 Pt at 2.74 Å [cuboctahedron]", "Ni": "12 Pt (4 at 2.70, 4 at 2.75 and 4 at 2.79 Å) [cuboctahedron]", "Pt1": "8 Pt at 2.74 Å and 4 Ti at 2.74 Å [cuboctahedron]", "Pt2": "4 Ni at 2.70 Å and 8 Pt at 2.74 Å [cuboctahedron]", "Pt3": "8 Pt at 2.74 Å and 4 Ni at 2.75 Å [cuboctahedron]", "Pt4": "8 Pt at 2.74 Å, 2 Ti at 2.74 Å and 2 Ni at 2.79 Å [cuboctahedron]"}, "shortest_distances_of_other_pairs_Å": {"Ni–Ni": 3.74, "Ti–Ti": 3.88, "Ti–Ni": 3.94}, "lowest_mixture_of_other_formulas": [{"formula": "TiPt8", "space_group": "I4/mmm", "share_of_atoms": 0.5, "formation_energy_eV_per_atom": -0.487, "structure_is_from": "the Materials Project"}, {"formula": "NiPt", "space_group": "P4/mmm", "share_of_atoms": 0.278, "formation_energy_eV_per_atom": -0.132, "structure_is_from": "the Materials Project"}, {"formula": "TiNiPt6", "space_group": "P4/mmm", "share_of_atoms": 0.222, "formation_energy_eV_per_atom": -0.533, "structure_is_from": "Alexandria"}], "energy_above_that_mixture_meV_per_atom": 22}, "notes_on_the_results": {"notes": ["The values with spin–orbit coupling rest on a further run, with no atom moved and the spins started along c. All the others leave it out. In our tests on six compounds, our DFT code and VASP differed by 0.01 eV per atom on average in the coupling's effect on the formation energy. The coupling's change in the states at the Fermi level is only rough, above all near a band's edge, since its tetrahedra aren't corrected for the bands' curvature.", "The search for the ground state has two passes, and its times and messages cover both. That descent is used where it ends clearly lower. The competing phases had no such descent, so a magnetic one may have a lower state too, which would raise the crystal against it.", "The filling of the orbitals can lower the symmetry, and so split sites and k-points that would be equivalent. The space group, polarity and names of k-points here are those of the structure with any slight distortion averaged out. To within 0.01 Å, the relaxed atoms themselves have the space group Cmmm."]}, "run_times": {"relaxation_and_ground_state": ["The learned potential PET-OMat, first guess at the structure, which DFT may not use (12 atoms): 7 s on 4 vCPUs (AMD EPYC).", "Our DFT code, r²SCAN single point, 3 runs (12 atoms): from 14 s (50 k-points, spin-polarised) to 49 s (256 k-points, spin-polarised, light settings) on 4 vCPUs (AMD EPYC), summing to 79 s.", "Our DFT code, r²SCAN single point, 11 runs (spin-polarised): from 16 s (12 atoms, 486 k-points) to 51 s (24 atoms, 243 k-points) on 16 vCPUs, summing to 5.0 min.", "Our DFT code, r²SCAN relaxation, 2 runs (spin-polarised, 5 steps): 91 s (12 atoms, 256 k-points) and 2.8 min (24 atoms, 243 k-points) on 16 vCPUs (AMD EPYC).", "Our DFT code, r²SCAN single point, 2 runs (12 atoms, 256 k-points, spin-polarised, light settings): 65 to 81 s each on 4 vCPUs (Intel Xeon).", "Our DFT code, r²SCAN single point (24 atoms, 128 k-points, spin-polarised, light settings): 32 s on 16 vCPUs (AMD EPYC).", "Our DFT code, r²SCAN relaxation, 6 runs (spin-polarised): from 2.1 min (12 atoms, 588 k-points, 4 steps) to 7.5 min (24 atoms, 144 k-points, 6 steps) on 4 vCPUs (Intel Xeon), summing to 27 min.", "Our DFT code, r²SCAN relaxation, 2 runs (24 atoms, 294 k-points, spin-polarised): 1.7 min (4 steps) and 2.5 min (3 steps) on 16 vCPUs (Intel Xeon).", "Our DFT code, r²SCAN single point, 16 runs (light settings): from 35 s (12 atoms, 256 k-points) to 17 min (48 atoms, 72 k-points, spin-polarised) on 4 vCPUs (Intel Xeon), summing to 66 min.", "Our DFT code, r²SCAN single point with band energies (24 atoms, 294 k-points, bands at 137 k-points, spin-polarised): 2.8 min on 16 vCPUs (Intel Xeon).", "Our DFT code, r²SCAN single point with density of states (24 atoms, 64 k-points, 512-point k-mesh for the density of states, spin-polarised): 4.3 min on 4 vCPUs (Intel Xeon).", "Our DFT code, r²SCAN+SOC single point with density of states (24 atoms, 64 k-points, 512-point k-mesh for the density of states): 4.8 min on 16 vCPUs (Intel Xeon).", "Together these used 13 vCPU-hours."]}}